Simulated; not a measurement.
{"formula": "PrInO3", "space_group": "Pnma", "property": "point defect", "of": {"defect": "interstitial H"}, "method": {"name": "HSE06 supercell at one k-point, with the atoms held where r²SCAN left them after a search in PBEsol, and corrected for its size", "program": "VASP 6.6.1, with our DFT code for the band gap and the permittivities, and pydefect 0.10.1 for the correction", "known_error": "Hydrogen's levels were 0.09 eV from measured ones on average in eight semiconductors, though in wide gaps it came out deep where a shallow state is also seen."}, "notes": ["Charges from +1 to −1 were calculated, in a supercell of 80 atoms whose images lie 11.4 Å apart. There, at one mean-value k-point, away from Γ, VASP relaxed twelve defect structures with PBEsol, and then, with r²SCAN, the best at each charge that the defect held. A relaxation stops, often at its first step in the second functional, once it is predicted to gain under 4 meV more in the first or 8 meV in the second, and that gain is counted. One that runs out of steps may have up to 50 meV left. The size correction (after Kumagai and Oba) uses a static permittivity of 18 to 22 by axis.", "Only its likeliest places were calculated, so a lower one may have been missed. Only the nearest neighbours are listed, so longer bonds may be left out.", "The remaining notes are on the crystal's structure and ground state.", "Pr is calculated as trivalent, with its 4f electrons held in the core, so their moment and levels are left out. Its PAW file is pslibrary's, regenerated with an added f projector that was set by agreement with VASP.", "Pr's filled 4f level can really lie above the anions' bands, and narrow the gap greatly.", "The gap in r²SCAN is usually too narrow, unless a real 4f level lies inside it."], "caution": "Some of these results are doubtful; see the notes after them.", "structure": {"cell": {"a": 5.958, "b": 8.205, "c": 5.676}, "sites": [["Pr", "4c", 0.0606, 0.25, 0.4812], ["In", "4a", 0, 0, 0], ["O", "4c", 0.4526, 0.25, 0.6182], ["O", "8d", 0.1971, 0.5618, 0.6945]], "relaxed_in": "r²SCAN", "starting_structure": "a calculated one from the Materials Project"}, "values": {"host_band_gap_eV": 4.21, "stable_charges": [1, -1], "transition_levels": [{"charges": "+1/-1", "above_valence_band_eV": 3.86, "below_conduction_band_eV": 0.34}]}, "ground_state": {"method": "r²SCAN", "program": "our DFT code", "energy_above_hull_meV_per_atom": 0, "magnetic_order_without_4f_moments": "none"}, "notes_on_the_results": {"notes": ["VASP then ran HSE06 on three of the defect's structures and on the perfect cell, with the atoms held. Those are the states that were stable in r²SCAN or might become so, and the hybrid hasn't tested any other charge. The valence-band top is the perfect cell's highest level, moved by r²SCAN's step from its k-point to the true top, and the gap of 4.2 eV is HSE06's by our DFT code. The 4f electrons of Pr are held in the core, so any band edge, level or trapping that they would bring is left out.", "As the Fermi level rises through the gap, the defect's charge goes from +1 to −1. (+1/−1) lies 3.86 eV above the valence-band top and 0.34 eV below the conduction-band bottom. It takes more than one electron at once (negative U), and there the charge 0 lies 0.33 eV higher by a hydrogen-like estimate.", "Counting from the valence-band top, the study from r²SCAN's energies, in the same gap, has (+1/−1) at 3.85 eV.", "At a charge of +1, it has 1 O at 0.97 Å. At a charge of −1, it has 2 In at 2.14 to 2.38 Å, 2 Pr at 2.22 to 2.39 Å and 3 O at 2.25 to 2.32 Å.", "HSE06 often makes so wide a gap too narrow, by a few tenths of an eV or, in the widest, by over 2 eV, so levels may lie further from one edge or both than is given, and one just inside the true gap may be missed.", "The remaining notes are on the crystal's structure and ground state.", "Learned potentials relaxed some other structures of this formula and put them higher, and DFT didn't calculate them, so one may still be lower."]}, "run_times": {"this_property": ["Our DFT code, r²SCAN single point (20 atoms, 36 k-points): 7 s on 4 vCPUs (AMD EPYC 9R45).", "Our DFT code, HSE06 single point with band energies (20 atoms, 24 k-points, bands at 2 k-points): 57 s on 16 vCPUs (AMD EPYC).", "Our DFT code, r²SCAN single point with band energies (20 atoms, 64 k-points, bands at 4 k-points): 18 s on 4 vCPUs (Intel Xeon 6975P-C).", "Our DFT code, r²SCAN DFPT Γ-point phonons, permittivity and Born charges with their ground state (20 atoms, 36 k-points, 144-point k-mesh for the field's response in a reduced basis): 27 min on 4 vCPUs (Intel Xeon 6975P-C).", "pydefect, finite-size charge corrections, 15 runs: 2 to 3 s each on 4 vCPUs, summing to 33 s.", "Its runs, timed or not, include those on the perfect crystal, and the semilocal search for the defect's structures."]}}